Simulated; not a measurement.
{"formula": "Rb3V3O8", "space_group": "P-3m1", "property": "effective masses", "method": {"name": "r²SCAN+U without spin–orbit coupling or phonons, as the bare bands' conductivity masses, averaged over each edge's carriers at 300 K", "program": "The DFT code and BoltzTraP2 26.3.1"}, "notes": ["A carrier's mass is the harmonic mean over directions.", "The distance to the next band is the least at one k-point, among the states within 0.1 eV of the edge.", "The masses are averaged over magnetic domains.", "The moments are held in their order, which a real crystal may have lost at 300 K. Another order, even of nearly the same energy, can halve or double a heavy mass.", "Values are capped at 50 mₑ. A heavier mass is only rough, and the interpolation's noise can make it far too light.", "These masses can depend strongly on the U, and with the same U two codes differed by a quarter in one of our tests. Real carriers in such a crystal may hop as small polarons, which are left out.", "The remaining notes are on the crystal's structure and ground state.", "In our tests on oxides, the gap in r²SCAN with a U missed measured ones by 0.5 eV on average, and was about as often too wide as too narrow.", "r²SCAN+U can choose the wrong magnetic order, or give one to a crystal that really has none."], "caution": "Some of these results are doubtful; see the notes after them.", "values": {"electron_mass_mₑ": 48, "electron_masses_by_direction_mₑ": {"in the ab plane": 37, "along c": "over 50"}, "electron_density_of_states_mass_mₑ": 16, "effective_density_of_conduction_states_at_300_K_per_cm3": 1.6e+21, "distance_to_the_next_conduction_band_of_its_spin_eV": 0.57, "hole_mass_mₑ": 5.1, "hole_masses_by_direction_mₑ": {"in the ab plane": 3.4, "along c": "over 50"}, "hole_density_of_states_mass_mₑ": 9.4, "effective_density_of_valence_states_at_300_K_per_cm3": 7.2e+20, "distance_to_the_next_valence_band_of_its_spin_eV": 0.09}, "structure": {"cell": {"a": 5.727, "c": 7.773}, "sites": [["Rb", "1a", 0, 0, 0], ["Rb", "2d", "1/3", "2/3", 0.2869], ["V", "1b", 0, 0, 0.5], ["V", "2d", "1/3", "2/3", 0.7206], ["O", "2d", "1/3", "2/3", 0.9334], ["O", "6i", 0.1675, 0.8325, 0.6488]], "relaxed_in": "r²SCAN+U (U = 1 eV on V)", "starting_structure": "a guess, made by putting other elements into another crystal's structure, and relaxing or resizing it with learned potentials"}, "ground_state": {"method": "r²SCAN+U", "program": "dft", "energy_above_hull_meV_per_atom": 0, "magnetic_order": "antiferromagnetic"}, "notes_on_the_results": {"notes": ["Electrons: 36.8 mₑ in the ab plane and 120 along c, with a harmonic mean of 47.8. Their density-of-states mass, with all bands and valleys, is 15.9 mₑ. At the edge's own wavevector, the next band of its spin lies 0.75 eV higher. Among the states within 0.1 eV of the edge, that vertical distance falls to about 0.57 eV.", "Holes: 3.43 mₑ in the ab plane and 2400 along c, with a harmonic mean of 5.15. Their density-of-states mass, with all bands and valleys, is 9.39 mₑ. At the edge's own wavevector, the next band of its spin lies 0.22 eV lower. Among the states within 0.1 eV of the edge, that vertical distance falls to about 0.09 eV.", "The gap of these bands, 1.43 eV, is well under HSE06's, 2.84, but HSE06 can overstate the gaps of such compounds, so either may be the nearer.", "The magnetic cell is twice as large as the crystal's primitive cell. That folds the bands, so the next band can be the same one, brought from another wavevector."], "on_the_method": {"known_error": "We have no test on magnets or on bands as narrow as its electrons' and holes', whose masses depend strongly on the functional and the U, and whose real carriers often hop as small polarons."}}, "run_times": {"this_property": ["r²SCAN+U single point with band energies, 6 runs (28 atoms, 144 k-points, spin-polarised): from 36 s (bands at 2 k-points) to 5.3 min (bands at 320 k-points) on 16 vCPUs (Intel Xeon), summing to 19 min.", "BoltzTraP2, band interpolation and Boltzmann transport (28 atoms, 6 bands, 541 irreducible k-points): 4 s on 4 vCPUs (AMD EPYC).", "Together these used 5.1 vCPU-hours."]}}